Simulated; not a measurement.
{"step": "C–H + H′₂ → C–H′ + HH′", "site": "a dangling bond on C, backed by three Si", "place": "0.8 Å into the 4H-SiC from interface 2, the C face, (000-1), of 4H-SiC under SiO₂", "stack": "SiO₂ on the polar faces of 4H-SiC", "series": ["a molecule that takes the H off one passivated site (at H185, a dangling bond on C, backed by three Si) in a stack of SiO₂ on the polar faces of 4H-SiC, by the molecule", "the step X–H + H′₂ → X–H′ + HH′ (X is the site's own atom), at the dangling bonds in a stack of SiO₂ on the polar faces of 4H-SiC"], "model": "The clean cell has 282 atoms and is 11.1 × 11.1 Å in the plane. It repeats 15 Å of 4H-SiC and 11 Å of amorphous SiO₂, with no vacuum. In the plane the 4H-SiC has r²SCAN's lattice constant (a = 3.078 Å). The film is one small, fully bonded network of about 2.2 g/cm³, which stands in for the glass. Interface 1 has 11 Si–O bonds to the film, with one C adatom on three Si. Interface 2 has eight C–Si and three C–O bonds to the film. The cell is one of 48 networks that were annealed by switching bonds under a model of springs, with eight H atoms on chosen sorts of site. The learned potential PET-MAD relaxed the lowest, and r²SCAN chose among eight for a low energy, a clean gap, a small field in the channel and a usual density. The cell was aged until 47 anneals and pushes with PET-MAD proposed nothing that r²SCAN put 0.01 eV lower. r²SCAN then relaxed its atoms and its period. A real interface has many local structures, and this is only one.", "method": "Plane-wave PAW DFT in our DFT code, with waves that fade out about a cutoff of 510 eV and end at 561, the one k-point (¼, ¼, ¼) and 0.01 eV of Gaussian smearing. A model of springs sketched routes for this step, with its possible partners and the sides from which they meet. PET-MAD and another learned potential followed those, and proposed 2 routes. The meta-GGA r²SCAN took a single point at each one's top, and relaxed the ends of each, with all atoms free in a fixed lattice. It ran a climbing-image nudged elastic band of five inner images on 1 of them. The screened hybrid HSE06 then relaxed that route's ends and band again. The values in the double range-separated hybrid HISS are single points on HSE06's structures. The values in r²SCAN+rVV10 and the GGA RPBE are single points on r²SCAN's structures. The periodic images of each stage's fitted dipole are removed by this study's own model of layered dielectrics. Every functional's start, top and end were solved with a search for lower electronic states. This is one step at one site of one model, and another mechanism can be lower. The energies have no vibrations, tunnelling or temperature.", "known_errors": "Against 10 measured activation energies of H₂'s reaction with dangling bonds and of the H's loss, with zero-point terms, HSE06 was 0.35 eV off on average (16% of their size). That missed our marks, but beat predicting no change between like cases. The others' mean misses were: HISS 0.36 eV (17%), r²SCAN 0.39 eV (18%). At the Si and Ge of a channel, its barriers counted from H₂ in the gas were on average 0.33 eV too low (21%), and its energies to free an H atom 0.48 eV too high (18%). Some of the measured barriers count from H₂ dissolved in the oxide, which could move that first error by 0.1 eV (6%) either way. Those are all in Si, SiGe, SiC or SiO₂, and no other material's, passivant's or step's energy was checked. In 162 cases drawn at random, a wider search from another seed found a top over 0.1 eV lower in r²SCAN for 11, by up to 1.05 eV (65% of its barrier). In 124 cases, VASP's r²SCAN barrier on the same structures differed by 0.01 eV on average (0.9%).", "conventions": "The reaction energy is the end's less the start's. Each is this route's own local minimum, with the reactants or the products side by side, and their lowest form can lie well under it. Atoms keep their numbers in the clean stack, but for added ones and the site's own H, which follow those, and z runs across the layers. Each near atom is given in one periodic image, so a bond may cross the cell's edge. An IAO charge is an atom's charge in our DFT code's intrinsic atomic orbitals.", "bonds_in_HSE06": {"broken": ["C4–H283", "H284–H285"], "formed": ["C4–H284", "H283–H285"]}, "barrier_eV": {"HSE06": 3.42, "HISS": 3.53, "r²SCAN": 3.39, "r²SCAN+rVV10": 3.35, "RPBE": 3.55}, "reverse_barrier_eV": {"HSE06": 3.42, "HISS": 3.53, "r²SCAN": 3.32, "r²SCAN+rVV10": 3.3, "RPBE": 3.37}, "reaction_energy_eV": {"HSE06": 0.0, "HISS": 0.0, "r²SCAN": 0.06, "r²SCAN+rVV10": 0.05, "RPBE": 0.18}, "eV over the neutral passivated site alone and H₂ in the gas": {"start": {"HSE06": 0.05, "HISS": 0.02, "r²SCAN": 0.01, "r²SCAN+rVV10": -0.08, "RPBE": 0.19}, "top": {"HSE06": 3.47, "HISS": 3.55, "r²SCAN": 3.4, "r²SCAN+rVV10": 3.28, "RPBE": 3.74}, "end": {"HSE06": 0.05, "HISS": 0.02, "r²SCAN": 0.08, "r²SCAN+rVV10": -0.02, "RPBE": 0.37}}, "agreement_of_the_functionals": {"spread_of_the_barrier": "0.20 eV, or 6% of HSE06's barrier", "all_give_the_reaction_energy_one_sign": false}, "paths": {"HSE06": {"distance_along_it_angstrom": [0.0, 3.13, 7.55, 9.65, 12.16, 15.64, 18.52], "uncorrected_energy_eV": [0.0, 0.11, 0.92, 3.42, 0.85, 0.16, 0.0], "lengths_angstrom": {"C4–H283": [1.1, 1.09, 1.09, 2.28, 3.43, 6.01, 7.05], "C4–H284": [7.07, 6.16, 3.03, 1.89, 1.1, 1.09, 1.1], "H283–H285": [6.57, 4.97, 2.19, 0.74, 0.74, 0.74, 0.74], "H284–H285": [0.74, 0.74, 0.74, 2.05, 2.66, 4.71, 6.55]}}, "r²SCAN": {"distance_along_it_angstrom": [0.0, 3.02, 5.61, 8.6, 10.49, 13.16, 17.0], "uncorrected_energy_eV": [0.0, 0.07, 0.36, 1.24, 3.39, 0.76, 0.06], "lengths_angstrom": {"C4–H283": [1.1, 1.1, 1.1, 1.1, 2.27, 3.57, 5.99], "C4–H284": [7.03, 5.86, 4.74, 2.67, 1.99, 1.1, 1.1], "H283–H285": [6.54, 5.6, 3.58, 1.6, 0.74, 0.73, 0.74], "H284–H285": [0.74, 0.74, 0.74, 0.74, 1.99, 2.96, 5.57]}}}, "hydrogen's_vibrations_in_r²SCAN": {"moving_atoms_with_all_others_held": ["H283", "H284", "H285"], "harmonic_modes_per_cm": {"start": [118, 173, 212, 330, 349, 921, 928, 2934, 4417], "top": [388, 542, 694, 738, 838, 906, 1325, 2315, 4322], "end": [165, 234, 322, 351, 438, 921, 928, 2934, 4448]}, "note": "The top's unstable mode needs atoms that are held here, so it isn't among these, and the top's zero-point term keeps a mode too many.", "zero_point_energy_to_add_eV": {"barrier": {"H": 0.104, "D": 0.074}, "reverse_barrier": {"H": 0.082, "D": 0.058}, "reaction_energy": {"H": 0.022, "D": 0.016}}}, "rates": {"about": "Estimates as (kT/h) exp(−barrier/kT), with any zero-point term above, and with no entropy or tunnelling. They are for atoms that already lie as at that end, so the supply of a reactant isn't in them. A barrier under 0.15 eV has none, nor has a path with no top between its ends, or an end that is held or that lies over a dip. The isotope ratio is from the harmonic partition functions of the modes above. An error of 0.1 eV is a factor of 18 at 125 °C, and of 6 at 400 °C.", "forward at 125 °C": {"log10_per_second": {"HSE06": -31.7, "HISS": -33.1, "r²SCAN": -31.3, "r²SCAN+rVV10": -30.8, "RPBE": -33.3}, "spread_in_decades": 2.5, "rate_over_that_with_D_for_every_moving_H": 0.8}, "forward at 400 °C": {"log10_per_second": {"HSE06": -13.2, "HISS": -14.1, "r²SCAN": -13.0, "r²SCAN+rVV10": -12.7, "RPBE": -14.2}, "spread_in_decades": 1.5, "rate_over_that_with_D_for_every_moving_H": 1.0}, "reverse at 125 °C": {"log10_per_second": {"HSE06": -31.4, "HISS": -32.8, "r²SCAN": -30.1, "r²SCAN+rVV10": -29.9, "RPBE": -30.8}, "spread_in_decades": 2.9, "rate_over_that_with_D_for_every_moving_H": 0.8}, "reverse at 400 °C": {"log10_per_second": {"HSE06": -13.1, "HISS": -13.9, "r²SCAN": -12.3, "r²SCAN+rVV10": -12.2, "RPBE": -12.7}, "spread_in_decades": 1.7, "rate_over_that_with_D_for_every_moving_H": 1.0}}, "electrons_in_HSE06": {"gap of 4H-SiC, eV": 3.13, "start": {"iao_charges": {"H283": 0.2, "H284": 0.0, "H285": 0.0, "C4": -0.99}}, "top": {"iao_charges": {"H283": 0.0, "H284": 0.36, "H285": -0.01, "C4": -1.18}, "localised orbitals over the valence edge of 4H-SiC": [{"eV": 0.31, "spin": "both", "filling": 1.0, "largest_shares": {"C4": 0.41}}]}, "end": {"iao_charges": {"H283": 0.0, "H284": 0.2, "H285": 0.0, "C4": -0.99}}}, "ends_in_HSE06": {"start": [{"atom": "H283", "bonds_angstrom": {"C4": 1.095}}, {"atom": "H284", "bonds_angstrom": {"H285": 0.744}}, {"atom": "H285", "bonds_angstrom": {"H284": 0.744}}, {"atom": "C4", "bonds_angstrom": {"H283": 1.095, "Si18": 1.863, "Si30": 1.865, "Si21": 1.871}, "bond_angles_degrees": [107.2, 108.4, 108.7, 109.8, 111.2, 111.4]}], "end": [{"atom": "H283", "bonds_angstrom": {"H285": 0.744}}, {"atom": "H284", "bonds_angstrom": {"C4": 1.095}}, {"atom": "H285", "bonds_angstrom": {"H283": 0.744}}, {"atom": "C4", "bonds_angstrom": {"H284": 1.095, "Si18": 1.864, "Si30": 1.865, "Si21": 1.871}, "bond_angles_degrees": [107.2, 108.4, 108.7, 109.7, 111.2, 111.4]}]}, "near_atoms_in_HSE06_angstrom": {"start": {"H285": [-4.54, -1.32, -2.17], "H283": [0.51, -0.1, 1.85], "H284": [-4.13, -1.93, -2.03], "O282": [-1.23, 1.42, 0.5], "O251": [1.16, 2.29, 0.49], "O273": [2.31, -1.04, 0.19], "O271": [-1.38, -2.2, 1.51], "C4": [0.53, -0.05, 2.94], "Si198": [-0.31, 2.67, 1.05], "O262": [-3.26, -0.71, 0.46], "Si30": [-0.77, 1.16, 3.52], "Si18": [0.12, -1.76, 3.57], "Si21": [2.24, 0.48, 3.48], "C1": [-0.32, 2.86, 2.91], "O228": [5.09, -0.78, 0.43], "C45": [-0.75, 1.18, 5.39], "O249": [-4.86, -2.97, 0.48], "C33": [0.13, -1.77, 5.42], "C36": [2.25, 0.46, 5.37], "O245": [-3.16, -0.88, -4.84], "O276": [-2.73, -3.73, -3.74], "O254": [-5.07, 0.61, -3.89], "H189": [-5.13, -3.03, -4.18]}, "top, those over 0.1 Å from the start": {"H285": [0.0, 0.0, 0.0], "H283": [0.39, -0.06, 0.63], "H284": [-0.53, -1.1, 1.65], "O282": [-1.39, 1.63, 0.47], "O251": [1.1, 2.39, 0.45], "O273": [2.43, -1.14, 0.05], "O271": [-1.15, -1.95, 1.51], "Si198": [-0.36, 2.77, 1.04], "Si21": [2.14, 0.46, 3.41], "O228": [5.12, -0.67, 0.42]}, "end, those over 0.1 Å from the start": {"H283": [-4.1, -1.92, -2.03], "H284": [0.51, -0.09, 1.85]}}, "run_times": ["r²SCAN relaxation in our DFT code (282 atoms): 48 s on 16 vCPUs (AMD EPYC).", "r²SCAN single point with a search for lower states in our DFT code, 4 runs (282 to 284 atoms): 100 to 427 s each on 16 vCPUs (AMD EPYC, Intel Xeon).", "sketches of the reaction's routes from a model of springs: 4 s on 2 vCPUs (AMD EPYC).", "searches for saddles and their ends with a learned potential, and not DFT (284 atoms): 44 s on one shared H100.", "r²SCAN single point in our DFT code, 2 runs (284 atoms): 40 to 52 s each on 16 vCPUs (AMD EPYC).", "r²SCAN relaxation of a reaction's end in our DFT code, 4 runs (284 atoms): 105 to 344 s each on 16 vCPUs (AMD EPYC, AMD EPYC 9755, Intel Xeon 6975P-C).", "search of the reaction's routes with the learned potential PET-MAD (284 atoms): 969 s on 16 vCPUs (AMD EPYC).", "r²SCAN elastic band in our DFT code (284 atoms): 3,223 s on 16 vCPUs (Intel Xeon).", "HSE06 relaxation in our DFT code (282 atoms): 221 s on 16 vCPUs (AMD EPYC).", "HSE06 single point with a search for lower states in our DFT code (282 atoms): 29 s on one H200.", "HSE06 relaxation of a reaction's end in our DFT code, 2 runs (284 atoms): 409 to 625 s each on 16 vCPUs (Intel Xeon, Intel Xeon 6975P-C).", "HSE06 elastic band in our DFT code (284 atoms): 5,960 s on 32 vCPUs (Intel Xeon).", "HSE06 single point with a search for lower states in our DFT code, 3 runs (284 atoms): 30 to 31 s each on one H100.", "HISS single point with a search for lower states in our DFT code, 3 runs (284 atoms): 45 to 49 s each on one H100.", "HISS single point with a search for lower states in our DFT code (282 atoms): 53 s on one H200.", "RPBE single point with a search for lower states in our DFT code, 4 runs (282 to 284 atoms): 74 to 127 s each on 16 vCPUs (AMD EPYC, Intel Xeon).", "r²SCAN+rVV10 single point with a search for lower states in our DFT code, 4 runs (282 to 284 atoms): 80 to 244 s each on 16 vCPUs (AMD EPYC, Intel Xeon).", "r²SCAN displacements of hydrogen in our DFT code, 3 runs (284 atoms): 580 to 702 s each on 16 vCPUs (Intel Xeon)."]}